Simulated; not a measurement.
{"formula": "Rb3Ag2PdF9", "space_group": "P-3m1", "property": "orbital make-up of the electronic states", "method": {"name": "r²SCAN, with Löwdin's projections of the states", "program": "our DFT code", "known_error": "In our tests on 61 crystals, our DFT code and VASP agreed within 0.05 eV on a centre and 1 point on a share nine times in ten, but another choice of orbitals often changes a share by 10 to 60% of itself, and typically moves a centre by 0.1 eV, or by 0.3 for an early metal's d and 0.7 for a metal's p."}, "notes": ["Our DFT code projects the states on free atoms' orbitals, made orthogonal by Löwdin's method, and our own script averages over energy, so counts and shares are approximate.", "A shell's centre is the mean energy of the middle 80% of its filled states, over all its element's atoms, and its marks are the means around their 10% and 90% points. Its count includes its share of the bonds, so a formally empty shell has one too.", "What a shell has below the lowest energy that is counted, as in the 2s bands of N, O and F, is left out, so its count can be short.", "Energies are from the Fermi level, and states are counted down to −12 eV, or −17 for Rb 4p. A shell may have gaps between its marks, so its centre is a mean and needn't be a level. Weight in a distant band can pull a mark far out, and the centre too.", "Densities of states are of both spins, and are converged to about 5%, except beside narrow peaks and in dips. Those at the Fermi level are averaged over about 0.1 eV, so beside a steep edge they take in its tail.", "The empty d shell of Rb isn't projected on, though those of Ca, Sr and Ba are. So the other atoms' figures take in part of that weight, and can read up to about a fifth higher than they would beside one of those three.", "The rest of the states lies in shells that aren't named, such as most elements' outer s, or in no orbital, as between the atoms. Most metals' empty p shells aren't projected on, so their neighbours' counts and shares take in part of that weight.", "These states are calculated without spin–orbit coupling, which would split Rb 4p.", "The remaining notes are on the crystal's structure and ground state.", "Without a U, r²SCAN can turn an insulating oxide or halide with moments into a metal.", "r²SCAN can give a metal moments that are too large, or that the real one lacks, and can choose the wrong order."], "structure": {"cell": {"a": 6.144, "c": 7.533}, "sites": [["Rb", "1a", 0, 0, 0], ["Rb", "2d", "1/3", "2/3", 0.3133], ["Ag", "2d", "1/3", "2/3", 0.8232], ["Pd", "1b", 0, 0, 0.5], ["F", "3e", 0.5, 0, 0], ["F", "6i", 0.1572, 0.8428, 0.6533]], "relaxed_in": "r²SCAN", "starting_structure": "a calculated one from the Alexandria database"}, "values": {"filled_shells": {"Rb 4p": {"electrons_per_atom": 6.0, "centre_eV": -9.69, "lower_mark_eV": -9.8, "upper_mark_eV": -9.6}, "Ag 4d": {"electrons_per_atom": 9.6, "centre_eV": -2.37, "lower_mark_eV": -4.9, "upper_mark_eV": -1.0}, "Pd 4d": {"electrons_per_atom": 8.0, "centre_eV": -3.42, "lower_mark_eV": -6.7, "upper_mark_eV": -1.4}, "F 2p": {"electrons_per_atom": 5.7, "centre_eV": -4.24, "lower_mark_eV": -6.1, "upper_mark_eV": -2.2}}, "states_at_the_fermi_level_per_eV_per_atom": 0.15, "mean_states_per_eV_per_atom_in_ranges_from_the_fermi_level": {"−1.5 to 0 eV": 0.25, "−0.3 to 0 eV": 0.18, "0 to 0.3 eV": 0.12, "0 to 1.5 eV": 0.18}, "shares_at_the_fermi_level_percent": {"Ag 4d": 38, "F 2p": 35, "Pd 4d": 22, "the rest": 4}, "states_at_the_fermi_level_per_eV_per_atom_of_its_element": {"Ag 4d": 0.43, "Pd 4d": 0.49, "F 2p": 0.089}}, "ground_state": {"method": "r²SCAN", "program": "our DFT code", "energy_above_hull_meV_per_atom": 0, "magnetic_order": "ferrimagnetic"}, "notes_on_the_results": {"notes": ["Within 1.5 eV of the Fermi level the density of states, per eV and atom and averaged over about 0.1 eV, is highest (0.75) at the lower end of that range. Within 1.5 eV of the Fermi level it is lowest (0.004) at the upper end of that range."]}, "run_times": {"this_property": ["Our DFT code, r²SCAN single point with density of states (15 atoms, 245 k-points, 1,521-point k-mesh for the density of states, spin-polarised): 1.7 min on 16 vCPUs (Intel Xeon)."]}}